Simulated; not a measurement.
{"formula": "Ag2CdGeTe4", "space_group": "I-4", "property": "Seebeck coefficient against doping and temperature", "of": {"carriers": "holes"}, "method": {"name": "Boltzmann equation at a constant relaxation time, on r²SCAN's bands with spin–orbit coupling and without rVV10", "program": "The DFT code and BoltzTraP2 26.3.1", "known_error": "In our tests on 18 doped crystals with gaps under 1 eV in r²SCAN, it missed 76 measured coefficients by 24 μV/K in the median, and nine in ten by under 100."}, "notes": ["BoltzTraP2 interpolated the bands from 196 k-points that symmetry leaves distinct, and misses further points near the edges by about 2 meV.", "The undoped values hang on the gap, and the coefficient above all on the assumption that electrons and holes have the same relaxation time. At 300 K they hold only for a perfect crystal, since a real one's defects can outnumber so few carriers.", "Each mass is that of one parabolic band with as many holes and the same conductivity or Seebeck coefficient. Those are of the holes alone, and count the undoped crystal's own among them.", "The values without an axis are for grains of all orientations side by side.", "While one sign of carrier conducts, the coefficient depends on how the relaxation time changes with energy, and not on its length. The second set of values has scattering in proportion to the density of states, which in doped crystals missed measurements by more, nearly always falling short, and sometimes had the wrong sign.", "The highest power factor is sought among the dopings of 10¹⁷ to 10²¹ per cm³ that give the coefficient the carriers' own sign, and leave the Fermi level within 0.5 eV of the gap.", "Doping only moves the Fermi level in the static crystal's bands, which is crude at 10²¹ per cm³. Phonon drag and polarons are left out, and whether the crystal can be so doped or so heated isn't calculated.", "The remaining notes are on the crystal's structure and ground state.", "The ground state's two gaps alone don't show whether spin–orbit coupling has inverted the bands.", "r²SCAN+rVV10 puts Cu's and Ag's filled d levels too high, so such a compound's gap is typically 0.6 to 1.1 eV too narrow, and can close.", "With spin–orbit coupling a gap in r²SCAN+rVV10 is usually too narrow, unless the bands are inverted, so it needn't be nearer the real one than the gap without."], "caution": "Some of these results are doubtful; see the notes after them.", "structure": {"cell": {"a": 6.387, "c": 12.422}, "sites": [["Ag", "2a", 0, 0, 0], ["Ag", "2c", 0, 0.5, 0.25], ["Cd", "2b", 0, 0, 0.5], ["Ge", "2d", 0, 0.5, 0.75], ["Te", "8g", 0.2334, 0.2579, 0.8699]], "relaxed_in": "r²SCAN+rVV10", "starting_structure": "a calculated one, made by putting other elements into a structure from the Materials Project or the Crystallography Open Database and relaxing it with the learned potential PET-OMat"}, "values": {"net_doping_per_cm3": [1e+18, 1e+19, 1e+20, 1e+21], "seebeck_coefficient_microvolt_per_K": {"300 K": [414, 246, 102, 33], "600 K": [-41, 296, 176, 65], "900 K": [-48, 84, 222, 93]}, "seebeck_coefficient_with_scattering_by_density_of_states_microvolt_per_K": {"300 K": [23, 145, 56, 3], "600 K": [-176, -152, 89, 7], "900 K": [-114, -132, 15, 17]}, "seebeck_coefficient_by_axis_microvolt_per_K": {"a": {"300 K": [429, 256, 102, 33], "600 K": [-54, 297, 177, 64], "900 K": [-74, 62, 220, 91]}, "c": {"300 K": [393, 229, 101, 34], "600 K": [-16, 295, 175, 67], "900 K": [9, 130, 224, 97]}}, "conductivity_over_relaxation_time_1e18_per_ohm_m_s": {"300 K": [0.06, 0.56, 5.1, 37], "600 K": [0.28, 0.55, 4.7, 35], "900 K": [1.1, 1.1, 4.4, 32]}, "conductivity_over_relaxation_time_by_axis_1e18_per_ohm_m_s": {"a": {"300 K": [0.054, 0.53, 5.0, 36], "600 K": [0.28, 0.53, 4.6, 34], "900 K": [1.2, 1.1, 4.3, 31]}, "c": {"300 K": [0.073, 0.64, 5.3, 38], "600 K": [0.29, 0.59, 4.9, 37], "900 K": [1.1, 1.1, 4.6, 34]}}, "undoped_seebeck_coefficient_microvolt_per_K": {"300 K": -255, "600 K": -129, "900 K": -63}, "undoped_seebeck_coefficient_with_scattering_by_density_of_states_microvolt_per_K": {"300 K": -294, "600 K": -156, "900 K": -111}, "undoped_seebeck_coefficient_by_axis_microvolt_per_K": {"a": {"300 K": -263, "600 K": -143, "900 K": -89}, "c": {"300 K": -242, "600 K": -103, "900 K": -5}}, "undoped_conductivity_over_relaxation_time_1e18_per_ohm_m_s": {"300 K": 0.021, "600 K": 0.32, "900 K": 1.1}, "undoped_conductivity_over_relaxation_time_by_axis_1e18_per_ohm_m_s": {"a": {"300 K": 0.02, "600 K": 0.31, "900 K": 1.2}, "c": {"300 K": 0.023, "600 K": 0.32, "900 K": 1.1}}, "undoped_carriers_of_each_sign_per_cm3": {"300 K": 4e+16, "600 K": 1.5e+18, "900 K": 9e+18}, "fermi_level_below_the_valence_band_top_eV": {"300 K": [-0.05, 0.01, 0.11, 0.38], "600 K": [-0.15, -0.06, 0.09, 0.36], "900 K": [-0.16, -0.13, 0.04, 0.33]}, "conductivity_mass_in_electron_masses": {"300 K": [0.48, 0.5, 0.56, 0.77], "600 K": [0.55, 0.56, 0.59, 0.8], "900 K": [0.63, 0.63, 0.66, 0.87]}, "seebeck_mass_in_electron_masses": {"300 K": [0.61, 0.66, 0.79, 1.1], "600 K": [0.77, 0.78, 0.84, 1.1], "900 K": [0.87, 0.87, 0.91, 1.1]}, "highest_power_factor_over_relaxation_time_1e10_W_per_m_K2_s": {"300 K": 5.2, "600 K": 16, "900 K": 30}, "doping_at_that_power_factor_per_cm3": {"300 K": 8e+19, "600 K": 3e+20, "900 K": 5e+20}, "seebeck_coefficient_at_that_power_factor_microvolt_per_K": {"300 K": 111, "600 K": 110, "900 K": 127}, "gap_of_these_bands_eV": 0.19}, "ground_state": {"method": "r²SCAN+rVV10", "program": "dft", "energy_above_hull_meV_per_atom": 6, "magnetic_order": "none"}, "notes_on_the_results": {"notes": ["The undoped crystal's own electrons and holes change the coefficient by 10 μV/K or more up to 10¹⁸ per cm³ at 300 K, up to 10¹⁹ at 600 K and up to 10²⁰ at 900 K, and the second set's often at heavier doping and lower temperature too. Those values, of which some even have their sign reversed, hang on the gap, and on giving electrons and holes the same relaxation time. r²SCAN usually makes a gap too narrow. HSE06 gives these bands a gap of 0.61 eV.", "The bands have a gap of 0.19 eV, against a gap of 0.38 eV without spin–orbit coupling.", "Within 0.3 eV of their top, the valence bands have maxima at Γ (one valley) and at Γ (one valley, 0.05 eV lower)."]}, "run_times": {"this_property": ["r²SCAN single point, 2 runs (8 atoms): 9 s (36 k-points) and 17 s (144 k-points) on 4 vCPUs (AMD EPYC).", "r²SCAN single point with band energies, 3 runs (8 atoms, 5×5×5 k-mesh): from 14 s (bands at 3 k-points) to 35 s (bands at 80 k-points) on 4 vCPUs (AMD EPYC), summing to 65 s.", "r²SCAN+SOC single point with band energies, 4 runs (8 atoms, 75 k-points): from 15 s (bands at 15 k-points) to 50 s (bands at 107 k-points) on 16 vCPUs (AMD EPYC), summing to 2.1 min.", "BoltzTraP2, band interpolation and Boltzmann transport (8 atoms, 10 bands, 196 irreducible k-points): 10 s on 4 vCPUs (AMD EPYC).", "BoltzTraP2, band interpolation and search for valleys (8 atoms, 10 bands, 196 irreducible k-points): 9 s on 4 vCPUs (AMD EPYC).", "Together these used 40 vCPU-minutes."]}}